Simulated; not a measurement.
{"formula": "Sr2Zn3Ge", "space_group": "Fmmm", "property": "Bader charges", "method": {"name": "r²SCAN, with Bader's analysis of the density", "program": "our DFT code", "known_error": "In our tests on over 100 crystals, our DFT code's and VASP's mean charges of an element differed by 0.01 e in the median, and by about 0.3 e at most, in perchlorates, where our DFT code's match a calculation with all the electrons."}, "notes": ["Sites are numbered by element in the order of the structure's list, and are given only where an element's atoms differ by 0.05 e or more.", "A Bader charge is not an oxidation state: in a salt it's usually smaller, and in an alloy it also counts how the atoms share the space.", "Our own script averages the atoms' charges, and gives any maximum of the density on a bond between two like atoms of a non-metal or metalloid to those atoms.", "Electrons between the atoms, as in an electride, count as an atom's unless the density has a maximum there."], "values": {"mean_charges_e": {"Sr": 1.37, "Zn": -0.5, "Ge": -1.24}, "charges_of_unlike_sites_e": {"Zn1": -0.44, "Zn2": -0.53}, "mean_basin_volumes_Å3": {"Sr": 20.3, "Zn": 25.0, "Ge": 32.5}}, "structure": {"cell": {"a": 8.681, "b": 8.93, "c": 15.28}, "sites": [["Sr", "8f", 0.25, 0.25, 0.25], ["Sr", "8g", 0.24, 0, 0], ["Zn", "8i", 0, 0, 0.169], ["Zn", "16m", 0, 0.2451, 0.4171], ["Ge", "8i", 0, 0, 0.3343]], "relaxed_in": "r²SCAN", "starting_structure": "a calculated one from the Alexandria database"}, "ground_state": {"method": "r²SCAN", "program": "our DFT code", "energy_above_hull_meV_per_atom": 42, "magnetic_order": "none"}, "notes_on_the_results": {"notes": ["The remaining notes are on the crystal's structure and ground state.", "Another structure of this formula, one from Alexandria in space group Pmm2, lies 6 meV per atom below the crystal."]}, "run_times": {"this_property": ["Our DFT code, r²SCAN single point with Bader charges (12 atoms, 288 k-points): 60 s on 4 vCPUs (Intel Xeon)."]}}